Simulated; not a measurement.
{"material": "amorphous Ge₃₄As₃₂Te₃₄", "nominal_atomic_percent": {"As": 32.0, "Ge": 34.0, "Te": 34.0}, "how_its_cells_were_made": "A learned potential (a NEP) cooled 6 melts of about 100 atoms (starting temperature 1200 K) at 0.7 K/ps, under 0.3 GPa, and another, PET-MAD, annealed them. VASP, in r²SCAN+rVV10 without spin, then relaxed each glass's atoms and volume at 0 K. The melts were cooled under a load, which was chosen to bring six trial glasses near their measured densities. So fast a quench leaves more disorder than a real glass has, and the composition may really crystallise or unmix.", "cell": "Number 4 of 6. One cell's values scatter about the glass's.", "atoms_in_the_cell": {"As": 32, "Ge": 34, "Te": 34}, "structure": {"method": "A learned potential's quench, last relaxed in r²SCAN+rVV10 by our DFT code.", "cubic_cell_side_angstrom": 14.377, "positions_angstrom": {"As": [[13.72, 1.98, 7.81], [8.06, 6.37, 14.37], [5.54, 6.52, 9.48], [11.21, 4.16, 5.35], [5.06, 3.02, 7.19], [5.37, 8.52, 4.75], [1.24, 3.32, 8.68], [8.98, 8.76, 11.44], [4.19, 6.38, 4.63], [4.11, 11.63, 10.79], [8.34, 2.03, 9.44], [7.1, 9.91, 10.23], [7.77, 6.64, 2.49], [3.23, 6.97, 8.63], [0.22, 5.86, 7.05], [4.35, 13.72, 13.13], [8.73, 9.54, 5.7], [10.56, 0.71, 6.34], [6.23, 0.72, 9.72], [5.66, 2.71, 0.73], [3.72, 9.04, 7.44], [1.71, 4.02, 6.33], [7.01, 8.2, 8.3], [11.26, 4.67, 9.16], [9.98, 11.25, 7.03], [11.02, 6.98, 8.39], [1.92, 12.45, 11.67], [4.69, 2.64, 9.59], [10.3, 8.01, 4.51], [6.4, 3.05, 3.11], [12.23, 1.69, 9.79], [10.7, 12.86, 5.24]], "Ge": [[9.78, 0.39, 13.56], [10.15, 6.23, 6.19], [12.9, 5.37, 10.91], [7.74, 11.94, 0.32], [2.58, 0.14, 6.65], [8.86, 7.17, 9.59], [12.29, 0.64, 13.63], [3.01, 11.06, 8.66], [1.72, 0.42, 11.06], [0.61, 13.64, 5.32], [1.95, 6.58, 3.45], [4.36, 12.37, 3.72], [12.77, 4.19, 7.26], [10.78, 11.87, 2.16], [13.8, 1.3, 11.62], [14.19, 6.67, 4.79], [5.66, 5.42, 2.85], [4.21, 4.72, 1.0], [2.66, 1.35, 8.92], [7.79, 3.93, 0.2], [3.81, 5.24, 6.9], [7.54, 3.0, 7.26], [2.02, 1.1, 2.56], [6.61, 8.77, 2.62], [6.38, 0.74, 12.33], [13.04, 12.0, 5.53], [12.64, 8.61, 5.06], [12.81, 8.58, 11.88], [5.65, 8.24, 11.24], [11.55, 11.67, 12.93], [3.57, 9.9, 3.8], [9.42, 0.03, 8.39], [5.97, 7.31, 13.47], [11.93, 0.8, 2.77]], "Te": [[12.38, 2.69, 0.87], [9.21, 2.83, 12.67], [5.59, 9.61, 0.37], [2.41, 8.54, 1.85], [3.7, 1.45, 4.65], [3.29, 9.3, 11.69], [11.59, 13.55, 9.62], [12.98, 9.98, 7.28], [12.57, 5.14, 3.38], [0.61, 11.81, 9.34], [13.84, 10.27, 13.47], [7.89, 10.89, 3.58], [3.83, 5.85, 13.1], [8.93, 3.39, 2.48], [1.79, 9.52, 5.71], [7.94, 5.19, 10.92], [5.13, 13.66, 1.23], [0.11, 3.75, 12.24], [1.81, 4.37, 2.0], [1.77, 12.77, 3.1], [4.22, 12.52, 6.76], [11.43, 6.54, 12.75], [13.05, 13.28, 1.09], [0.08, 7.39, 10.3], [7.78, 12.48, 7.8], [8.24, 13.06, 12.17], [11.05, 10.16, 10.58], [10.0, 10.17, 0.2], [3.01, 1.63, 12.98], [9.09, 14.09, 1.62], [7.65, 5.52, 6.42], [8.22, 1.34, 5.3], [13.4, 10.45, 3.4], [14.22, 1.53, 4.22]]}}, "density": {"method": "The volume that VASP's r²SCAN+rVV10 gave after the learned potential's quench.", "known_error": "It was about 4% under the measured density in 32 chalcogenide glasses and films.", "g_per_cm3": 5.14}, "thermal_conductivity": {"method": "Calculated by the harmonic theory of Allen and Feldman, in r²SCAN+rVV10 without spin, by our plane-wave PAW DFT code. That relaxed the cell's atoms again at its volume, to 0.003 eV/Å, and found its force constants by perturbation theory, at 300 eV and Γ. They were interpolated to 4×4×4 wavevectors. The long-ranged forces of the Born charges are left out in this cell, where the filled and empty levels at that k-point, which may be a defect's, lie within 0.5 eV, and the levels there are smeared by 0.05 eV. A mode's diffusivity sums its couplings to the others by the heat flux, and we gave that sum's delta function a Gaussian's standard deviation of 0.39 meV, which is four spacings of the lower half of the modes. The modes have Bose–Einstein statistics, and the structure is frozen at every temperature. Anharmonicity, the long free paths of sound waves, any electrons' heat and a film's interfaces are left out.", "known_error": "It usually reads low, and it failed its check on changes. For about 35 chalcogenide glasses and films at room temperature, it gave a median of about 0.75 of the measured value, and 0.6 to 1.15 for eight in ten. Most bulk selenides read about 0.7, as did Ge₂Sb₂Te₅, the best-measured film, while one laboratory's films and two Te-rich glasses mostly read high. It followed the changes among bulk Ge–Ga–Se glasses, but among like tellurides it did worse than assuming none. Other temperatures are unchecked, and many such glasses soften or crystallise below 600 K.", "at_300_k_w_per_m_k": 0.157, "along_x_y_and_z_at_300_k_w_per_m_k": [0.164, 0.166, 0.143], "by_temperature_w_per_m_k": {"100 K": 0.143, "150 K": 0.151, "200 K": 0.155, "250 K": 0.156, "300 K": 0.157, "400 K": 0.158, "500 K": 0.159, "600 K": 0.159}}, "run_times": ["r²SCAN+rVV10 relaxation, perturbation theory and Allen–Feldman sums in our DFT code (100 atoms): 939 s on 16 vCPUs (AMD EPYC)."]}